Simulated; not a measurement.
{"formula": "KScS4", "space_group": "P4/nbm", "property": "effective masses", "method": {"name": "r²SCAN without spin–orbit coupling or phonons, as the bare bands' conductivity masses, averaged over each edge's carriers at 300 K", "program": "The DFT code and BoltzTraP2 26.3.1", "known_error": "In our tests against HSE06 with spin–orbit coupling, r²SCAN's mean masses were 8% off for the electrons of 12 semiconductors and 13% off for the holes of nine, which were mostly too light."}, "notes": ["A carrier's mass is the harmonic mean over directions.", "The distance to the next band is the least at one k-point, among the states within 0.1 eV of the edge.", "Values are capped at 50 mₑ. A heavier mass is only rough, and the interpolation's noise can make it far too light.", "Coordinates of k are in the reciprocal axes of the conventional cell."], "structure": {"origin_choice": 2, "cell": {"a": 5.741, "c": 7.792}, "sites": [["K", "2a", 0.25, 0.25, 0], ["Sc", "2b", 0.25, 0.25, 0.5], ["S", "8m", 0.1207, 0.8793, 0.3038]], "relaxed_in": "r²SCAN", "starting_structure": "a calculated one from the Alexandria database"}, "values": {"electron_mass_mₑ": 0.86, "electron_masses_by_direction_mₑ": {"in the ab plane": 0.59, "along c": 11}, "electron_density_of_states_mass_mₑ": 3.7, "effective_density_of_conduction_states_at_300_K_per_cm3": 1.8e+20, "conduction_bottom_at": "near k = (0.29, 0.29, 0)", "distance_to_the_next_conduction_band_eV": 0.3, "hole_mass_mₑ": 0.45, "hole_masses_by_direction_mₑ": {"in the ab plane": 0.3, "along c": "over 50"}, "hole_density_of_states_mass_mₑ": 1.1, "effective_density_of_valence_states_at_300_K_per_cm3": 3e+19, "valence_top_at": "Γ", "distance_to_the_next_valence_band_eV": 0.96}, "ground_state": {"method": "r²SCAN", "program": "dft", "energy_above_hull_meV_per_atom": 51, "magnetic_order": "none"}, "notes_on_the_results": {"notes": ["Holes, whose edge lies at Γ: 0.30 mₑ in the ab plane and 88 along c, with a harmonic mean of 0.45. Their density-of-states mass, with all bands and valleys, is 1.13 mₑ. At the edge's own wavevector, the next band lies 1.05 eV lower. Among the states within 0.1 eV of the edge, that vertical distance falls to about 0.96 eV.", "The remaining notes are on the crystal's structure and ground state.", "At its size, the gap in r²SCAN is typically 20 to 40% too narrow, by our tests, and can be under half the real one."]}, "run_times": {"this_property": ["r²SCAN single point with band energies, 2 runs (12 atoms, 96 k-points): 8 s (bands at 1 k-point) and 13 s (bands at 30 k-points) on 4 vCPUs (Intel Xeon).", "r²SCAN single point with band energies, 5 runs (12 atoms, 96 k-points): from 10 s (bands at 246 k-points) to 22 s (bands at 320 k-points) on 16 vCPUs (Intel Xeon), summing to 76 s.", "BoltzTraP2, band interpolation and Boltzmann transport (12 atoms, 3 bands, 660 irreducible k-points): 11 s on 4 vCPUs (AMD EPYC).", "Together these used 22 vCPU-minutes."]}}